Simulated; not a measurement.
{"formula": "TlHfSe2F", "space_group": "P2_1/m", "property": "Bader charges", "method": {"name": "r²SCAN+rVV10, with Bader's analysis of the density", "program": "our DFT code", "known_error": "In our tests on over 100 crystals, our DFT code's and VASP's mean charges of an element differed by 0.01 e in the median, and by about 0.3 e at most, in perchlorates, where our DFT code's match a calculation with all the electrons."}, "notes": ["Sites are numbered by element in the order of the structure's list, and are given only where an element's atoms differ by 0.05 e or more.", "A Bader charge is not an oxidation state: in a salt it's usually smaller, and in an alloy it also counts how the atoms share the space.", "Our own script averages the atoms' charges, and gives any maximum of the density on a bond between two like atoms of a non-metal or metalloid to those atoms.", "The values leave out spin–orbit coupling.", "The remaining notes are on the crystal's structure and ground state.", "The gap in r²SCAN+rVV10 is typically 20 to 30% too narrow, by our tests."], "caution": "The crystal's structure or ground state is in some doubt; see the notes after the results.", "values": {"mean_charges_e": {"Tl": 0.7, "Hf": 2.27, "Se": -1.11, "F": -0.76}, "charges_of_unlike_sites_e": {"Se1": -1.05, "Se2": -1.16}, "mean_basin_volumes_Å3": {"Tl": 29.6, "Hf": 12.6, "Se": 31.9, "F": 15.9}}, "structure": {"cell": {"a": 7.96, "b": 3.798, "c": 8.732, "beta": 112.5}, "sites": [["Tl", "2e", 0.1862, 0.25, 0.2825], ["Hf", "2e", 0.3312, 0.25, 0.8008], ["Se", "2e", 0.6231, 0.25, 0.3869], ["Se", "2e", 0.7002, 0.25, 0.9897], ["F", "2e", 0.0668, 0.25, 0.692]], "relaxed_in": "r²SCAN+rVV10", "starting_structure": "a calculated one from the Alexandria database"}, "ground_state": {"method": "r²SCAN+rVV10", "program": "our DFT code", "energy_above_hull_meV_per_atom": 46, "magnetic_order": "none"}, "notes_on_the_results": {"notes": ["The remaining notes are on the crystal's structure and ground state.", "The crystal's relaxation moved far from the starting structure."]}, "run_times": {"this_property": ["Our DFT code, r²SCAN+rVV10 single point with Bader charges (10 atoms, 168 k-points): 18 s on 16 vCPUs (Intel Xeon)."]}}